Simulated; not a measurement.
{"formula": "NH4N5", "space_group": "Pcca", "property": "Bader charges", "method": {"name": "r²SCAN+rVV10, with Bader's analysis of the density", "program": "our DFT code", "known_error": "In our tests on over 100 crystals, our DFT code's and VASP's mean charges of an element differed by 0.01 e in the median, and by about 0.3 e at most, in perchlorates, where our DFT code's match a calculation with all the electrons."}, "notes": ["Sites are numbered by element in the order of the structure's list, and are given only where an element's atoms differ by 0.05 e or more.", "A Bader charge is not an oxidation state: in a salt it's usually smaller, and in an alloy it also counts how the atoms share the space.", "Our own script averages the atoms' charges, and gives any maximum of the density on a bond between two like atoms of a non-metal or metalloid to those atoms.", "The remaining notes are on the crystal's structure and ground state.", "In a crystal of molecules, the gap in r²SCAN+rVV10 was typically 35 to 45% narrower than by G₀W₀ in our tests."], "values": {"mean_charges_e": {"N": -0.34, "H": 0.5}, "charges_of_unlike_sites_e": {"N1": -1.21, "N2": -0.15, "N3": -0.18, "N4": -0.15}, "mean_basin_volumes_Å3": {"N": 13.3, "H": 2.5}}, "structure": {"cell": {"a": 9.768, "b": 3.587, "c": 10.274}, "sites": [["N", "4c", 0, 0.4468, 0.25], ["N", "4d", 0.25, 0, 0.1275], ["N", "8f", 0.152, 0.1281, 0.5521], ["N", "8f", 0.1892, 0.0786, 0.43], ["H", "8f", 0.0449, 0.3918, 0.6785], ["H", "8f", 0.0742, 0.2857, 0.2951]], "relaxed_in": "r²SCAN+rVV10", "starting_structure": "a measured one from the Crystallography Open Database"}, "ground_state": {"method": "r²SCAN+rVV10", "program": "our DFT code", "energy_above_hull_meV_per_atom": 213, "magnetic_order": "none"}, "notes_on_the_results": {"notes": ["The remaining notes are on the crystal's structure and ground state.", "Its volume ends 7% smaller and its cell's b ends 9% shorter than in the measured structure from which it began. The calculation leaves out thermal and zero-point expansion."]}, "run_times": {"this_property": ["Our DFT code, r²SCAN+rVV10 single point with Bader charges (40 atoms, 108 k-points): 14 s on 16 vCPUs (AMD EPYC)."]}}